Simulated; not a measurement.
{"formula": "Rb2K2ZnSb2", "space_group": "R-3m", "property": "refractive index and optical absorption", "method": {"name": "r²SCAN+rVV10 by independent particles, moved to HSE06's gap, without excitons, local fields, phonons or spin–orbit coupling", "program": "dft", "known_error": "In our tests on 54 crystals with direct gaps over 1.2 eV, it missed the refractive index measured below the gap by 3% on average, while Abbe numbers were about a quarter too high, and absorption near the edge was often only half the measured."}, "notes": ["If p, d or f levels of Sb form a band edge, spin–orbit coupling mixes them, which can brighten a weak or forbidden transition, though not one that parity forbids, and can shrink the spread between polarisations.", "The onsets share the error of HSE06's gap. In our tests on 150 semiconductors to which it gave 1 to 4 eV, HSE06 missed the measured gap by 0.3 eV on average, and was up to about 1 eV too narrow in ionic ones.", "The remaining notes are on the crystal's structure and ground state.", "Without spin–orbit coupling, a narrow gap in r²SCAN+rVV10 of a compound of Sb, Te, Hg or Tl can be too wide as well as too narrow.", "With spin–orbit coupling a gap in r²SCAN+rVV10 is usually too narrow, so it needn't be nearer the real one than the gap without."], "caution": "Some of these results are doubtful; see the notes after them.", "structure": {"cell": {"a": 6.029, "c": 29.628}, "sites": [["Rb", "6c", 0, 0, 0.2074], ["K", "6c", 0, 0, 0.3781], ["Zn", "3a", 0, 0, 0], ["Sb", "6c", 0, 0, 0.0832]], "relaxed_in": "r²SCAN+rVV10", "starting_structure": "a calculated one from the Open Quantum Materials Database"}, "values": {"refractive_index_at_long_wavelengths": 2.33, "electronic_permittivity": 5.42, "refractive_index_at_589_nm": 2.96, "refractive_index_at_589_nm_by_polarisation": {"across c": 2.58, "along c": 3.6}, "birefringence_at_long_wavelengths": 0.568, "birefringence_at_589_nm": 1.023, "abbe_number": null, "onset_of_direct_absorption_at_1_per_μm_eV": 2.09, "onset_above_band_gap_eV": 0.65, "onset_of_direct_absorption_at_10_per_μm_eV": 2.47, "direct_absorption_at_589_nm_per_μm": 1.2, "efficiency_of_an_ideal_solar_cell_0.5_μm_thick_by_direct_absorption_percent": 15.5}, "ground_state": {"method": "r²SCAN+rVV10", "program": "dft", "energy_above_hull_meV_per_atom": 25, "magnetic_order": "none"}, "notes_on_the_results": {"notes": ["Every transition is moved up by 0.27 eV, which makes the least direct gap 1.47 eV, as in HSE06. The band gap in HSE06 is 1.44 eV, and without phonons nothing is absorbed between the two.", "The transition across r²SCAN+rVV10's least direct gap, at Γ, is forbidden or nearly so: its Kane energy 2|p|²/m is under 0.01 eV. The first transition at that point whose mean Kane energy is 1 eV or more lies 0.62 eV higher.", "Direct absorption that is under 1 per μm, but can still matter in a thick piece, begins at the least direct gap of 1.47 eV.", "Some polarisation reaches 1 per μm at 2.08 eV, and at 2.28 eV all of them do, a spread of 0.20 eV. By axis, it is first reached at 2.08 eV across c and 2.28 eV along c.", "Up to 8 eV, the mean ε₂, smoothed by 0.1 eV, has peaks of 9.1 at 2.9 eV, 8.4 at 4.2 eV, 4.8 at 5.3 eV and 1.6 at 7.3 eV.", "Light of 589 nm lies above the direct gap, so the index there is the real part of a complex one, which we haven't tested and which can change fast with the wavelength. The mean index rises by 0.7904 from 656 to 486 nm, for an Abbe number of 2.5, which doesn't count, since the crystal absorbs at or near those wavelengths.", "Sunlight (AM1.5G) offers 31.2 mA/cm² above the band gap of 1.44 eV, of which a film 500 nm thick on a mirror, with no reflection at its front, absorbs 15.0. With only the radiative loss of a perfect absorber with that gap, a film's efficiency would be 15.5%.", "Spin–orbit coupling, which is left out, narrows the least direct gap by 0.18 eV, and may move the onsets by as much. The absorption at 589 nm could then be much stronger."]}, "run_times": {"this_property": ["HSE06 single point with band energies (7 atoms, 49 k-points, bands at 4 k-points): 28 s on 16 vCPUs (Intel Xeon).", "r²SCAN+rVV10 single point with independent-particle optics (7 atoms, 64 k-points, 91 bands, k·p interpolation between the k-points): 51 s on 4 vCPUs (Intel Xeon).", "r²SCAN+rVV10 single point with independent-particle optics (7 atoms, 64 k-points, 1 k-point for the optics, 14 empty bands): 34 s on 4 vCPUs (Intel Xeon).", "Together these used 13 vCPU-minutes."]}}